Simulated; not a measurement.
{"formula": "Al5As3S3", "space_group": "Pmm2", "property": "dielectric response", "method": {"name": "r²SCAN perturbation theory, at 0 K", "program": "dft", "known_error": "In our tests against measurements, in r²SCAN, electronic permittivities of main-group and closed-shell compounds were typically 4% too high (65 crystals), and static ones under 20 were 4% off (85, mostly measured at room temperature)."}, "notes": ["The indices and the reflectance, at normal incidence, hold well below the gap and above the vibrations, and the polarisability is by Clausius and Mossotti's relation. A single permittivity is a mean over directions, and the single index and the reflectance follow from the mean electronic permittivity. The principal indices are listed lowest first, and the birefringence is their spread.", "Tensors have x along a and y in the plane of a and b, and a Born tensor is that of the atom at its site's listed position, with a row for each direction of the field. An element's sites are numbered in the structure's order.", "The listed frequencies are harmonic, at Γ and transverse, with each degenerate set given once. Stability away from Γ wasn't calculated.", "The static permittivity is for a cell that keeps its shape, so it leaves out any part from a piezoelectric strain.", "The remaining notes are on the crystal's structure and ground state.", "The gap in r²SCAN is typically 20 to 30% too narrow, by our tests."], "caution": "Some of these results are doubtful; see the notes after them.", "values": {"static_permittivity": 8.62, "electronic_permittivity": 6.05, "ionic_permittivity": 2.57, "refractive_index": 2.46, "principal_refractive_indices": [2.41, 2.471, 2.498], "birefringence": 0.088, "reflectance_below_the_gap": 0.178, "electronic_polarisability_Å3_per_formula_unit": 37.7, "static_permittivity_tensor": [[9.59, 0, 0], [0, 8.02, 0], [0, 0, 8.25]], "electronic_permittivity_tensor": [[6.24, 0, 0], [0, 5.81, 0], [0, 0, 6.1]], "born_charges_e": [{"site": "Al1", "mean": 1.93, "tensor": [[2.11, 0, 0], [0, 1.61, 0], [0, 0, 2.09]]}, {"site": "Al2", "mean": 2.69, "tensor": [[2.76, 0, 0], [0, 3.24, -0.58], [0, 0.62, 2.08]]}, {"site": "Al3", "mean": 2.18, "tensor": [[2.18, 0, 0], [0, 1.86, -0.02], [0, 0.04, 2.48]]}, {"site": "As1", "mean": -1.88, "tensor": [[-2.07, 0, 0], [0, -1.51, 0], [0, 0, -2.06]]}, {"site": "As2", "mean": -1.87, "tensor": [[-1.95, 0, 0], [0, -1.66, -0.07], [0, -0.18, -2.0]]}, {"site": "S1", "mean": -1.96, "tensor": [[-1.05, 0, 0], [0, -3.61, 0], [0, 0, -1.24]]}, {"site": "S2", "mean": -2.04, "tensor": [[-2.49, 0, 0], [0, -1.68, 0.69], [0, 0.43, -1.96]]}], "infrared_active_frequencies_cm-1": [81, 85, 100, 122, 123, 123, 141, 170, 183, 184, 202, 267, 271, 333, 345, 350, 359, 360, 372, 373, 381, 382, 411, 434, 501, 519], "permittivity_that_each_adds": [0.09, 0.02, 0.07, 0.02, 0.14, 0.03, 0.0, 0.02, 0.06, 0.0, 0.0, 0.0, 0.01, 0.32, 0.02, 0.0, 0.08, 0.31, 0.24, 0.5, 0.24, 0.0, 0.13, 0.04, 0.04, 0.19], "other_optical_frequencies_cm-1": [64, 125, 334, 368], "highest_polar_longitudinal_frequency_cm-1": 551}, "structure": {"cell": {"a": 3.878, "b": 11.617, "c": 5.583}, "sites": [["Al", "1a", 0, 0, 0], ["Al", "2g", 0, 0.3462, 0.0311], ["Al", "2h", 0.5, 0.1755, 0.5045], ["As", "1c", 0.5, 0, 0.2621], ["As", "2g", 0, 0.178, 0.7641], ["S", "1b", 0, 0.5, 0.8066], ["S", "2h", 0.5, 0.3367, 0.2687]], "relaxed_in": "r²SCAN", "starting_structure": "a calculated one, made by putting other elements into a structure from the Materials Project or the Crystallography Open Database and relaxing it with the learned potential PET-OMat"}, "ground_state": {"method": "r²SCAN", "program": "dft", "energy_above_hull_meV_per_atom": 25, "magnetic_order": "none"}, "notes_on_the_results": {"notes": ["The k-mesh may be coarse for the vibrations. It wasn't refined further, since a small error in their forces would change the static permittivity by under 4%.", "Of the 2.57 that the ions add to the mean permittivity, 0.50 comes from the vibration at 373 cm⁻¹ (kinetic energy 73% Al and 23% As), 0.32 from that at 333 cm⁻¹ (48% S and 48% Al) and 0.31 from that at 360 cm⁻¹ (72% Al and 27% As). The lowest vibration that adds 0.1 or more is at 123 cm⁻¹ (41% Al, 40% S and 19% As), and adds 0.14. The polar vibrations' mean frequency, weighted by what each adds and taken over inverse squares, is 251 cm⁻¹. That leaves out those under 85 cm⁻¹, which together add only 0.09.", "The lowest optical vibration's kinetic energy is 48% As, 32% Al and 20% S, and the highest one's 53% Al and 46% S."]}, "run_times": {"this_property": ["r²SCAN DFPT Γ-point phonons, permittivity and Born charges with their ground state (11 atoms, 64 k-points, further k-points of its own for the field's response): 47 s on 16 vCPUs (AMD EPYC)."]}}